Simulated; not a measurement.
{"formula": "Fe2AlB2", "space_group": "P4/mbm", "property": "plasma frequency and Fermi velocity", "method": {"name": "r²SCAN", "program": "The DFT code and BoltzTraP2 26.3.1", "known_error": "In our tests on 28 metals, its plasma frequencies missed the measured ones by 13% in the median and were mostly too high, most of all in the magnets Fe and FeSn, at 1.7 and 2.6 times the measured."}, "notes": ["BoltzTraP2 interpolated the bands from 548 irreducible k-points. The sums over the Fermi surface are at 300 K, without spin–orbit coupling. The plasma frequency is Drude's, unscreened. All electrons are taken to have one mean free path λ, which isn't calculated. Correlations that make electrons heavier are left out.", "These are the figures of the magnetic order that is given, and can change much with that order.", "The remaining notes are on the crystal's structure and ground state.", "r²SCAN puts the magnetic metals Cr, Fe and Co too low in energy beside many of their compounds, so one that has been made can seem unstable, most of all where that element is among its competing phases.", "r²SCAN can give a metal moments that are too large, or that the real one lacks, and can choose the wrong order."], "caution": "The crystal's structure or ground state is in some doubt; see the notes after the results.", "structure": {"cell": {"a": 5.546, "c": 2.861}, "sites": [["Fe", "4g", 0.1736, 0.6736, 0], ["Al", "2b", 0, 0, 0.5], ["B", "4h", 0.3875, 0.8875, 0.5]], "relaxed_in": "r²SCAN", "starting_structure": "a calculated one from the Alexandria database"}, "values": {"plasma_frequency_eV": 2.54, "rms_fermi_velocity_1e5_m_per_s": 4.59, "resistivity_times_mean_free_path_1e-16_ohm_m2": 36.7, "lowest_plasma_frequency_eV": 2.28, "highest_plasma_frequency_eV": 2.99, "resistivity_times_mean_free_path_along_best_axis_1e-16_ohm_m2": 28.9, "resistivity_times_mean_free_path_along_worst_axis_1e-16_ohm_m2": 42.4, "spin_polarisation_of_current_percent": 89}, "ground_state": {"method": "r²SCAN", "program": "dft", "energy_above_hull_meV_per_atom": 23, "magnetic_order": "ferromagnetic"}, "notes_on_the_results": {"notes": ["The plasma frequency is 2.28 eV in the ab plane and 2.99 along c, with a root mean square of 2.54.", "The resistivity times λ is 42.4 × 10⁻¹⁶ Ω m² in the ab plane and 28.9 along c, with a harmonic mean of 36.7.", "The mean plasma frequency is 2.47 eV for the majority spin and 0.60 eV for the minority spin, which add in squares. In these sums the two spins have 0.10 and 0.01 states per eV and atom, with root-mean-square velocities of 4.62 and 4.09 × 10⁵ m/s. With one relaxation time, the current's spin polarisation is 89%, in favour of the majority spin.", "The remaining notes are on the crystal's structure and ground state.", "The crystal lies 23 meV per atom above another structure of this formula, one from our own calculations in space group Pbam.", "Another structure of this formula, a measured one (COD 1530233) in space group Cmmm, lies 18 meV per atom below the crystal."]}, "run_times": {"this_property": ["r²SCAN single point with band energies, 5 runs (10 atoms, 1,176 k-points, spin-polarised): from 10 s (bands at 90 k-points) to 20 s (bands at 548 k-points) on 16 vCPUs (AMD EPYC), summing to 75 s.", "BoltzTraP2, band interpolation and Boltzmann transport, 3 runs (10 atoms, 11 bands): from 5 s (236 irreducible k-points) to 8 s (548 irreducible k-points) on 4 vCPUs (Intel Xeon), summing to 19 s.", "Together these used 21 vCPU-minutes."]}}